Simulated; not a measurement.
{"formula": "Sr3As4", "space_group": "Fdd2", "property": "lattice thermal conductivity", "of": {"temperature_K": 300}, "method": {"name": "the phonons' Boltzmann equation with three-phonon, four-phonon and isotope scattering, and wave-like tunnelling between branches, on forces from r²SCAN+rVV10", "program": "The DFT code, phono3py 4.13 and FourPhonon 1.3, with our own scripts for the force constants", "known_error": "In our test of r²SCAN near 300 K on 44 crystals that are bonded in three dimensions, it lay typically 13% above single crystals' measured values and 50% above polycrystals', and one in ten was off by a factor of 2."}, "notes": ["The conductivity is a mean over directions, for the perfect lattice as it is at 0 K, whether or not that survives to this temperature.", "The force constants were fitted to the forces in 100 randomly displaced supercells, with Born charges found by perturbation theory with r²SCAN.", "The strongest bonds set the cubic forces' share, which says little of a loosely held atom.", "The carriers' medians are weighted by the heat that each mode carries, and that of the free path needn't be the product of the other two. These medians follow whichever modes still carry the heat, so more scattering can raise them.", "Branches are counted from the lowest at each wavevector.", "The phonons' mesh has 660 wavevectors, and a listed mode's share of the heat is that of all its equivalent wavevectors together. The modes nearest Γ also stand for the longer waves that the mesh misses, so their shares, and those of the lowest frequencies, depend on the mesh.", "Tunnelling between branches is in the conductivity, and is left out of the shares of the heat and of the medians.", "The grains' walls are taken to scatter every phonon. The values by axis within one grain have the bulk crystal's tunnelling.", "An element's sites are numbered in the order in which the structure lists them.", "Wavevectors q are in the reciprocal axes of the conventional cell."], "caution": "The crystal's structure or ground state is in some doubt; see the notes after the results.", "structure": {"cell": {"a": 14.845, "b": 17.854, "c": 5.975}, "sites": [["Sr", "8a", 0, 0, 0], ["Sr", "16b", 0.002, 0.1672, 0.4745], ["As", "16b", 0.0859, 0.3299, 0.4811], ["As", "16b", 0.0859, 0.4978, 0.001]], "relaxed_in": "r²SCAN+rVV10", "starting_structure": "a measured one from the Crystallography Open Database"}, "values": {"conductivity_W_per_m_K": 1.8, "conductivity_by_axis_W_per_m_K": {"a": 2.0, "b": 1.7, "c": 1.9}, "isotopically_pure_conductivity_W_per_m_K": 1.8, "conductivity_in_100_nm_grains_W_per_m_K": 1.3, "conductivity_by_axis_within_one_100_nm_grain_W_per_m_K": {"a": 1.4, "b": 1.2, "c": 1.3}, "frequency_below_which_heat_is_carried_in_100_nm_grains_cm-1": {"50%": 45, "90%": 100}, "percent_of_heat_by_the_lowest_three_branches_in_100_nm_grains": 70, "lattice_thermal_diffusivity_mm2_per_s": 1.3, "isochoric_heat_capacity_MJ_per_m3_K": 1.41, "heat_carriers": {"median_free_path_nm": 31, "median_speed_km_per_s": 2.1, "median_lifetime_ps": 14, "percent_of_heat_capacity_that_carries_half_the_heat": 0.79}, "frequency_below_which_heat_is_carried_cm-1": {"50%": 37, "90%": 84}, "percent_of_heat_by_frequency_cm-1": {"0 to 20": 20, "20 to 40": 36, "40 to 60": 23, "60 to 80": 11, "80 to 100": 4, "100 to 120": 3, "over 120": 4}, "percent_of_heat_by_branch": {"1": 27, "2": 23, "3": 28, "4": 4, "5": 3, "6": 2, "7 to 42": 13}, "modes_that_carry_the_most_heat": [{"branch": 3, "at": "q = (1/5, 0, 0)", "equivalent_wavevectors": 2, "frequency_cm-1": 18, "speed_km_per_s": 4.0, "lifetime_ps": 88, "percent_of_heat": 3.7}, {"branch": 3, "at": "q = (0, 1/3, 1/11)", "equivalent_wavevectors": 4, "frequency_cm-1": 32, "speed_km_per_s": 3.8, "lifetime_ps": 27, "percent_of_heat": 2.5}, {"branch": 3, "at": "q = (1/5, 1/3, 1/11)", "equivalent_wavevectors": 8, "frequency_cm-1": 37, "speed_km_per_s": 3.8, "lifetime_ps": 16, "percent_of_heat": 2.5}, {"branch": 2, "at": "q = (0, 0, 1/11)", "equivalent_wavevectors": 2, "frequency_cm-1": 12, "speed_km_per_s": 2.3, "lifetime_ps": 130, "percent_of_heat": 2.2}, {"branch": 1, "at": "q = (0, 1/3, 0)", "equivalent_wavevectors": 2, "frequency_cm-1": 14, "speed_km_per_s": 2.2, "lifetime_ps": 99, "percent_of_heat": 2.1}, {"branch": 3, "at": "q = (1/5, 0, 1/11)", "equivalent_wavevectors": 4, "frequency_cm-1": 26, "speed_km_per_s": 3.8, "lifetime_ps": 24, "percent_of_heat": 1.8}, {"branch": 2, "at": "q = (1/5, 0, 1/11)", "equivalent_wavevectors": 4, "frequency_cm-1": 16, "speed_km_per_s": 2.4, "lifetime_ps": 60, "percent_of_heat": 1.8}, {"branch": 1, "at": "q = (1/5, 1/3, 0)", "equivalent_wavevectors": 4, "frequency_cm-1": 17, "speed_km_per_s": 2.2, "lifetime_ps": 58, "percent_of_heat": 1.8}], "heat_capacity_weighted_anharmonic_linewidth_percent_of_frequency": 1.6, "cubic_forces_at_classical_thermal_displacements_percent_of_harmonic": 21, "four_phonon_percent_of_heat_carrying_phonons_scattering": 4, "tunnelling_percent_of_conductivity": 9}, "ground_state": {"method": "r²SCAN+rVV10", "program": "dft", "energy_above_hull_meV_per_atom": 0, "magnetic_order": "none"}, "notes_on_the_results": {"notes": ["The conductivity would be 5% higher without four-phonon scattering, and 3% higher in the relaxation-time approximation.", "Our own correction for the longest sound waves, which phono3py's mesh samples poorly, gives 12% of the conductivity.", "Tunnelling isn't calculated again for the mean values without four-phonon scattering, with one isotope of each element and in grains, but is held at 0.16 W/(m K).", "By the fitted force constants, the lowest optical mode at Γ is 60 cm⁻¹, moving the atoms mostly along c, with 58% of its kinetic energy on As (34% on As1 and 24% on As2) and 42% on Sr (31% on Sr2 and 11% on Sr1); and the lowest mode of the waves that double the cell, at the zone-boundary point q = (0, 1, 0), is 39 cm⁻¹, moving the atoms mostly along c, with 59% of its kinetic energy on As (32% on As2 and 27% on As1) and 41% on Sr (27% on Sr2 and 14% on Sr1). Under 40 cm⁻¹ the fit can be off by tens of cm⁻¹, and can hide a weak instability.", "A separate calculation of its harmonic spectrum, by frozen waves, found no imaginary mode at its own wavevectors.", "The remaining notes are on the crystal's structure and ground state.", "At its size, the gap in r²SCAN+rVV10 is typically 20 to 40% too narrow, by our tests, and can be under half the real one."]}, "run_times": {"this_property": ["Drawing of randomly displaced supercells: 1 s on 4 vCPUs (Intel Xeon).", "r²SCAN+rVV10 single point, 104 runs: from 8 s (42 atoms, 4 k-points) to 75 s (70 atoms, 9 k-points) on 16 vCPUs, summing to 37 min.", "r²SCAN DFPT permittivity and Born charges with their ground state (14 atoms, 81 k-points, further k-points of its own for the field's response): 1.8 min on 16 vCPUs (AMD EPYC).", "phono3py and FourPhonon, phonon Boltzmann transport with three-phonon scattering and randomly sampled four-phonon processes, after a fit of force constants to given forces (14 atoms, 660 three-phonon q-points): 5.7 min on 16 vCPUs (Intel Xeon).", "Together these used 12 vCPU-hours."]}}